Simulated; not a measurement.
{"formula": "Rb2Ag2ZrSe2S2", "space_group": "C2", "property": "effective masses", "method": {"name": "r²SCAN+rVV10 without spin–orbit coupling or phonons, as the bare bands' conductivity masses, averaged over each edge's carriers at 300 K", "program": "The DFT code and BoltzTraP2 26.3.1", "known_error": "In our tests against HSE06 with spin–orbit coupling, r²SCAN's mean masses were 8% off for the electrons of 12 semiconductors and 13% off for the holes of nine, which were mostly too light."}, "notes": ["A carrier's mass is the harmonic mean over directions.", "The distance to the next band is the least at one k-point, among the states within 0.1 eV of the edge.", "Coordinates of k are in the reciprocal axes of the conventional cell.", "The remaining notes are on the crystal's structure and ground state.", "r²SCAN+rVV10 puts Cu's and Ag's filled d levels too high, so such a compound's gap is typically 0.6 to 1.1 eV too narrow, and can close."], "structure": {"cell": {"a": 6.116, "b": 13.592, "c": 6.098, "beta": 91.16}, "sites": [["Rb", "4c", 0.2544, 0, 0.2669], ["Ag", "2a", 0, 0.7403, 0], ["Ag", "2b", 0, 0.2419, 0.5], ["Zr", "2a", 0, 0.244, 0], ["Se", "4c", 0.2421, 0.3551, 0.2399], ["S", "4c", 0.2226, 0.1376, 0.7771]], "relaxed_in": "r²SCAN+rVV10", "starting_structure": "a calculated one from the Open Quantum Materials Database"}, "values": {"electron_mass_mₑ": 0.42, "electron_masses_by_direction_mₑ": {"along b": 0.38, "at 15° from a": 0.39, "at 15° from the normal to the ab plane": 0.52}, "electron_density_of_states_mass_mₑ": 0.41, "effective_density_of_conduction_states_at_300_K_per_cm3": 6.6e+18, "conduction_bottom_at": "Γ", "distance_to_the_next_conduction_band_eV": 0.62, "hole_mass_mₑ": 0.9, "hole_masses_by_direction_mₑ": {"at 8° from [10−1]": 0.52, "at 8° from [101]": 0.76, "along b": 10}, "hole_density_of_states_mass_mₑ": 2.5, "effective_density_of_valence_states_at_300_K_per_cm3": 9.8e+19, "valence_top_at": "zone-boundary point k = (0.5, 0.5, −0.5)", "distance_to_the_next_valence_band_eV": 0.14}, "ground_state": {"method": "r²SCAN+rVV10", "program": "dft", "energy_above_hull_meV_per_atom": 33, "magnetic_order": "none"}, "run_times": {"this_property": ["r²SCAN+rVV10 single point with band energies, 6 runs (9 atoms, 36 k-points): from 12 s (bands at 85 k-points) to 41 s (bands at 320 k-points) on 16 vCPUs (Intel Xeon), summing to 2.4 min.", "BoltzTraP2, band interpolation and Boltzmann transport (9 atoms, 4 bands, 662 irreducible k-points): 23 s on 4 vCPUs (Intel Xeon).", "Together these used 40 vCPU-minutes."]}}